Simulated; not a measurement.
{"material": "amorphous Sc₀.₅Ti₀.₅O₁.₂₇N₀.₃₂ on monolayer WS₂", "family": "amorphous insulators on monolayer channels", "design": {"channel": "WS2", "host": "Ti", "guest": "Sc", "share": 0.5, "nitrogen": 0.2}, "what": "one periodic stack of amorphous Sc₀.₅Ti₀.₅O₁.₂₇N₀.₃₂ and monolayer WS₂, with two interfaces", "formula": "Sc23Ti23W12H8N15O62S24", "method": "A stack is periodic, with one perfect trigonal prismatic sheet of 12 formula units between the two faces of a film of the insulator. The film was melted and quenched alone by the learned potential PET-MAD, with every mass set to 25 u, and four hydrogens on each face, which extra anions balance (two H₂O in an oxide). Restraints kept it within 21 Å, the anions apart, and each hydrogen on an anion near its face. That potential, with D3's dispersion, laid the sheet on the film and set the stack's height. Then r²SCAN+rVV10 relaxed its atoms for up to about eight steps at Γ, and r²SCAN at one other k-point lined up the sheet and the film's middle by the potentials at their atoms. The insulator's edges are medians over 6 cells of the glass alone, which PET-MAD quenched and r²SCAN relaxed. They are from PBE0 with 1/ε∞ of exact exchange, in one snapshot of PET-MAD's zero-point and 300 K vibrations. The sheet is cut from the 2H crystal, as r²SCAN+rVV10 relaxes that. Its edges are the free sheet's in HSE06, each moved as spin–orbit coupling moves r²SCAN's. The code is our DFT code, but for the crystal, the spin–orbit shifts and the glass's ε∞, which are VASP's.", "check_against_measurements": {"summary": "This method failed its check, against 20 barriers for holes by photoemission on MoS₂ and WS₂ of one or more layers. A change of insulator was 1.31 eV off (root mean square), where 0.5 was allowed and predicting no change gives 1.28. The values were 1.0 eV off, and the worst, one each of TiO₂ and ZnO, 2.5 eV. Three changes of channel on silica were 0.95 eV off, against 0.57. Six conduction edges by internal photoemission were from 0.4 eV too low to 1.4 eV too high. These figures are from before hydrogen was tethered to the anions in the melt. The channel's gap, which the barrier for electrons subtracts, is unchecked, as are the density, the permittivity and the bonds.", "properties": {}}, "caveats": ["The barriers rest on the dipoles of the film's faces, which the potential and the assumed amount of hydrogen set, and the standard errors leave that out. The potential feels no long-range field, and nothing keeps a film unpolarised. So a stack's barriers are for the film's middle, between faces whose own can differ by 2 eV. An insulator that is grown on a sheet may meet it quite differently, and its screening of the sheet's gap isn't included.", "A stack has a gap if r²SCAN gives it over 0.3 eV at its one k-point. The others are averaged in, and the mean is unsound if they are the majority.", "By our own rule, a cell is partly crystallised if its cations' strongest Bragg peak is over half a perfect crystal's. Glassy ones have 0.15 to 0.4 of it, and some lie between.", "The hybrid's gaps of these glasses can miss those of real films by about 2 eV either way. Silica's is 9.9 eV against a measured 8.9 (Afanas'ev and Stesmans, 2000).", "The quick quench leaves defects in some films, such as molecules of water, or silicon with under four anions."], "this_stack": {"electron_barrier_ev": 1.173, "hole_barrier_ev": 0.742, "r2scan_gap_at_one_k_point_ev": 2.353}, "mean_of_all_stacks": {"electron_barrier_ev": 0.72, "hole_barrier_ev": 1.196, "percent_with_a_gap": 100.0}, "partly_crystallised": false, "strongest_bragg_peak_of_the_cations": 0.256, "closest_pair_across_without_hydrogen": {"atoms": "S–O", "angstrom": 3.0}, "hydrogens_on_no_anion": 0, "oxygens_with_two_or_more_hydrogens": 1, "quench_ps": 15.0, "structure_from_learned_potential": {"lattice_angstrom": [[10.97, 0.0, 0.0], [-5.485, 9.5, 0.0], [0.0, 0.0, 24.463]], "sites_fractional": [["W", 0.1551, 0.6812, 0.061], ["S", 0.8242, 0.3509, 0.9986], ["S", 0.8217, 0.3482, 0.1252], ["W", 0.322, 0.0166, 0.06], ["S", 0.9884, 0.6834, 0.9989], ["S", 0.9902, 0.6829, 0.1259], ["W", 0.1562, 0.1823, 0.0612], ["S", 0.8228, 0.8505, 0.999], ["S", 0.8218, 0.8492, 0.1258], ["W", 0.3223, 0.5157, 0.0606], ["S", 0.9888, 0.182, 0.9981], ["S", 0.9898, 0.1827, 0.1254], ["W", 0.4897, 0.8487, 0.06], ["S", 0.155, 0.5154, 0.997], ["S", 0.1568, 0.5162, 0.125], ["W", 0.4892, 0.3492, 0.0606], ["S", 0.1537, 0.0146, 0.9973], ["S", 0.1575, 0.0165, 0.1251], ["W", 0.6553, 0.6823, 0.0615], ["S", 0.322, 0.3485, 0.9968], ["S", 0.3232, 0.3499, 0.1246], ["W", 0.8219, 0.0161, 0.0618], ["S", 0.4898, 0.6822, 0.9965], ["S", 0.4881, 0.683, 0.1245], ["W", 0.6553, 0.182, 0.0609], ["S", 0.3209, 0.8477, 0.9965], ["S", 0.3237, 0.8509, 0.1229], ["W", 0.8222, 0.5163, 0.0621], ["S", 0.4894, 0.1825, 0.9965], ["S", 0.4885, 0.1822, 0.1242], ["W", 0.9891, 0.8496, 0.0622], ["S", 0.6574, 0.517, 0.9973], ["S", 0.6544, 0.5152, 0.1252], ["W", 0.9901, 0.3494, 0.0616], ["S", 0.6564, 0.0162, 0.9965], ["S", 0.654, 0.0153, 0.1246], ["O", 0.5861, 0.0883, 0.5633], ["N", 0.4836, 0.0481, 0.7809], ["O", 0.2516, 0.7217, 0.2391], ["O", 0.3596, 0.7961, 0.5951], ["O", 0.2767, 0.3176, 0.6739], ["Sc", 0.8788, 0.0748, 0.3986], ["O", 0.3236, 0.4611, 0.7792], ["Sc", 0.496, 0.3672, 0.4539], ["O", 0.0003, 0.6131, 0.4119], ["O", 0.6025, 0.6816, 0.8351], ["O", 0.7266, 0.6424, 0.3017], ["Sc", 0.5281, 0.2325, 0.5908], ["O", 0.5846, 0.5864, 0.407], ["Ti", 0.9204, 0.0964, 0.8129], ["O", 0.3879, 0.2965, 0.5963], ["Ti", 0.4253, 0.5911, 0.3862], ["Sc", 0.763, 0.5888, 0.6775], ["Sc", 0.1851, 0.8258, 0.5695], ["N", 0.2253, 0.7695, 0.493], ["Sc", 0.5416, 0.8172, 0.8311], ["N", 0.0225, 0.032, 0.6469], ["Ti", 0.7185, 0.7608, 0.3471], ["O", 0.3956, 0.6069, 0.6744], ["Ti", 0.9952, 0.948, 0.7211], ["Ti", 0.9355, 0.9136, 0.5765], ["O", 0.3548, 0.8548, 0.3676], ["O", 0.2333, 0.5627, 0.3615], ["Ti", 0.6047, 0.939, 0.582], ["N", 0.2409, 0.746, 0.698], ["O", 0.8148, 0.7856, 0.5124], ["Ti", 0.6539, 0.1393, 0.8227], ["O", 0.6931, 0.8741, 0.415], ["Sc", 0.5321, 0.4832, 0.7853], ["O", 0.1539, 0.8735, 0.4108], ["O", 0.1434, 0.4633, 0.7025], ["O", 0.2764, 0.0172, 0.6085], ["O", 0.8094, 0.9261, 0.7126], ["O", 0.9168, 0.5215, 0.6854], ["Ti", 0.5536, 0.9128, 0.3914], ["O", 0.4212, 0.6979, 0.4433], ["O", 0.0129, 0.6406, 0.8801], ["O", 0.6617, 0.6539, 0.7369], ["O", 0.5133, 0.1468, 0.6745], ["O", 0.5993, 0.5989, 0.6254], ["O", 0.3166, 0.3929, 0.4061], ["O", 0.2992, 0.5151, 0.579], ["O", 0.7773, 0.3931, 0.3179], ["Sc", 0.355, 0.0445, 0.407], ["N", 0.9966, 0.2065, 0.7492], ["Sc", 0.9024, 0.4306, 0.6062], ["O", 0.7365, 0.536, 0.8166], ["N", 0.8003, 0.3355, 0.4291], ["O", 0.0322, 0.5401, 0.7812], ["O", 0.0737, 0.1315, 0.5503], ["Sc", 0.8637, 0.594, 0.3384], ["O", 0.9682, 0.9582, 0.8011], ["O", 0.8595, 0.7391, 0.3912], ["O", 0.8815, 0.5836, 0.5118], ["O", 0.8708, 0.9423, 0.3323], ["O", 0.8732, 0.2543, 0.6521], ["O", 0.4919, 0.7952, 0.7514], ["Ti", 0.1984, 0.7121, 0.4226], ["Ti", 0.5628, 0.2466, 0.7389], ["Sc", 0.4534, 0.9427, 0.7036], ["N", 0.8935, 0.3277, 0.5333], ["Sc", 0.3328, 0.72, 0.3066], ["O", 0.7186, 0.2829, 0.8806], ["Ti", 0.1865, 0.3363, 0.7321], ["Ti", 0.1405, 0.3776, 0.407], ["N", 0.0235, 0.7683, 0.2929], ["O", 0.7948, 0.0857, 0.4763], ["Sc", 0.2919, 0.6285, 0.7599], ["O", 0.5144, 0.015, 0.4429], ["Sc", 0.8615, 0.4702, 0.8374], ["Sc", 0.9277, 0.3561, 0.7263], ["Ti", 0.7468, 0.6008, 0.5573], ["Sc", 0.6019, 0.7581, 0.6894], ["N", 0.8748, 0.7401, 0.6091], ["Ti", 0.9376, 0.465, 0.4738], ["Ti", 0.2543, 0.6378, 0.6396], ["N", 0.7253, 0.0185, 0.8307], ["O", 0.0979, 0.6043, 0.596], ["Ti", 0.1323, 0.0982, 0.4842], ["Ti", 0.19, 0.7717, 0.8558], ["O", 0.2046, 0.0616, 0.7214], ["Sc", 0.9713, 0.771, 0.4609], ["O", 0.6838, 0.0767, 0.3572], ["Ti", 0.2217, 0.1246, 0.6465], ["O", 0.1625, 0.8252, 0.7884], ["Ti", 0.9293, 0.1788, 0.5261], ["O", 0.0143, 0.2583, 0.3615], ["O", 0.2519, 0.0821, 0.3411], ["O", 0.006, 0.9944, 0.4301], ["O", 0.4371, 0.2625, 0.7917], ["Ti", 0.8387, 0.0648, 0.6576], ["Sc", 0.33, 0.6662, 0.5215], ["O", 0.568, 0.2845, 0.5094], ["N", 0.9365, 0.7582, 0.7264], ["Sc", 0.0456, 0.9272, 0.3524], ["Ti", 0.4072, 0.4679, 0.6206], ["Sc", 0.2976, 0.0464, 0.8019], ["Ti", 0.0566, 0.6818, 0.7302], ["N", 0.7443, 0.2855, 0.7729], ["N", 0.6224, 0.9502, 0.6577], ["O", 0.5799, 0.5361, 0.513], ["O", 0.8707, 0.7684, 0.8887], ["O", 0.7189, 0.4375, 0.6027], ["O", 0.5951, 0.4136, 0.7129], ["N", 0.5199, 0.7404, 0.334], ["Ti", 0.6946, 0.2602, 0.3668], ["Sc", 0.7995, 0.7414, 0.8034], ["O", 0.0683, 0.2372, 0.4646], ["Sc", 0.6682, 0.1806, 0.4886], ["O", 0.2716, 0.9521, 0.876], ["O", 0.131, 0.5076, 0.4602], ["O", 0.0825, 0.9162, 0.5247], ["O", 0.3114, 0.1668, 0.4625], ["O", 0.3225, 0.7147, 0.8397], ["O", 0.5444, 0.7825, 0.5366], ["N", 0.8114, 0.0096, 0.5819], ["O", 0.5269, 0.2509, 0.3898], ["Sc", 0.6307, 0.7258, 0.4771], ["O", 0.0274, 0.2134, 0.8673], ["H", 0.9693, 0.771, 0.2593], ["H", 0.2476, 0.7442, 0.2015], ["H", 0.295, 0.1772, 0.3282], ["H", 0.1111, 0.7701, 0.2775], ["H", 0.0128, 0.1982, 0.9064], ["H", 0.7153, 0.268, 0.9197], ["H", 0.7896, 0.7116, 0.9114], ["H", 0.9321, 0.724, 0.892]]}, "structure_after_r2scan": {"lattice_angstrom": [[10.97, 0.0, 0.0], [-5.485, 9.5, 0.0], [0.0, 0.0, 24.463]], "sites_fractional": [["W", 0.1907, 0.7716, 0.0663], ["S", 0.8571, 0.4394, 0.0023], ["S", 0.8578, 0.439, 0.1306], ["W", 0.3573, 0.1059, 0.0662], ["S", 0.0248, 0.7729, 0.0026], ["S", 0.0245, 0.7721, 0.1308], ["W", 0.1908, 0.2719, 0.0664], ["S", 0.8576, 0.939, 0.0024], ["S", 0.8574, 0.9385, 0.131], ["W", 0.3571, 0.6051, 0.0661], ["S", 0.0235, 0.2712, 0.0026], ["S", 0.0243, 0.2727, 0.1306], ["W", 0.524, 0.9384, 0.0667], ["S", 0.1908, 0.6055, 0.0016], ["S", 0.1898, 0.6038, 0.1299], ["W", 0.5237, 0.4384, 0.0666], ["S", 0.1904, 0.1051, 0.002], ["S", 0.191, 0.1057, 0.1306], ["W", 0.6908, 0.7724, 0.0666], ["S", 0.3573, 0.4383, 0.0021], ["S", 0.3572, 0.4388, 0.1305], ["W", 0.8573, 0.105, 0.0669], ["S", 0.5243, 0.7724, 0.0021], ["S", 0.5235, 0.7713, 0.1306], ["W", 0.6906, 0.2723, 0.0666], ["S", 0.3579, 0.9388, 0.0024], ["S", 0.3575, 0.9395, 0.13], ["W", 0.8578, 0.6059, 0.0665], ["S", 0.524, 0.2722, 0.0022], ["S", 0.5238, 0.272, 0.1307], ["W", 0.0242, 0.9389, 0.0666], ["S", 0.69, 0.6051, 0.0028], ["S", 0.6908, 0.6054, 0.1307], ["W", 0.0238, 0.4388, 0.0659], ["S", 0.6907, 0.1047, 0.0028], ["S", 0.6906, 0.1055, 0.1308], ["O", 0.5741, 0.0603, 0.5609], ["N", 0.4758, 0.0245, 0.781], ["O", 0.2689, 0.7509, 0.2385], ["O", 0.35, 0.7691, 0.5928], ["O", 0.2656, 0.2903, 0.6735], ["Sc", 0.8681, 0.0465, 0.3951], ["O", 0.3171, 0.44, 0.7781], ["Sc", 0.4844, 0.3382, 0.4517], ["O", 0.9889, 0.5873, 0.4105], ["O", 0.593, 0.6621, 0.8337], ["O", 0.7174, 0.6132, 0.2993], ["Sc", 0.5147, 0.203, 0.5893], ["O", 0.5746, 0.5592, 0.4036], ["Ti", 0.9148, 0.0731, 0.8163], ["O", 0.3782, 0.2711, 0.5958], ["Ti", 0.4149, 0.5619, 0.3835], ["Sc", 0.7533, 0.5628, 0.6766], ["Sc", 0.1787, 0.8013, 0.5665], ["N", 0.2186, 0.7436, 0.4904], ["Sc", 0.5312, 0.7969, 0.8286], ["N", 0.0165, 0.0058, 0.6439], ["Ti", 0.7073, 0.7314, 0.3442], ["O", 0.3843, 0.5808, 0.6739], ["Ti", 0.984, 0.923, 0.7192], ["Ti", 0.9232, 0.8844, 0.5732], ["O", 0.3454, 0.828, 0.3661], ["O", 0.2238, 0.5363, 0.3577], ["Ti", 0.5906, 0.9098, 0.5792], ["N", 0.2323, 0.7221, 0.6964], ["O", 0.8045, 0.76, 0.5103], ["Ti", 0.6467, 0.1192, 0.8221], ["O", 0.6831, 0.8473, 0.4124], ["Sc", 0.5235, 0.46, 0.7845], ["O", 0.1424, 0.8463, 0.4087], ["O", 0.1326, 0.4375, 0.7018], ["O", 0.2728, 0.9932, 0.607], ["O", 0.8012, 0.9035, 0.7083], ["O", 0.9074, 0.4966, 0.6843], ["Ti", 0.5455, 0.8875, 0.389], ["O", 0.4108, 0.6672, 0.441], ["O", 0.0005, 0.6191, 0.8812], ["O", 0.6545, 0.6319, 0.7362], ["O", 0.5032, 0.1227, 0.6742], ["O", 0.5873, 0.5706, 0.6244], ["O", 0.3051, 0.3668, 0.4035], ["O", 0.288, 0.488, 0.5781], ["O", 0.7639, 0.363, 0.3151], ["Sc", 0.3438, 0.0173, 0.4041], ["N", 0.9917, 0.1896, 0.7546], ["Sc", 0.8927, 0.4035, 0.6049], ["O", 0.7262, 0.5142, 0.8177], ["N", 0.7864, 0.3113, 0.4269], ["O", 0.0219, 0.5176, 0.7809], ["O", 0.0583, 0.1019, 0.5467], ["Sc", 0.8514, 0.5633, 0.3383], ["O", 0.9542, 0.9316, 0.7992], ["O", 0.8458, 0.7104, 0.3895], ["O", 0.8705, 0.5572, 0.5098], ["O", 0.8616, 0.9137, 0.3294], ["O", 0.8626, 0.2277, 0.6521], ["O", 0.4842, 0.7736, 0.7489], ["Ti", 0.1889, 0.6865, 0.4202], ["Ti", 0.5518, 0.2227, 0.7386], ["Sc", 0.4441, 0.9192, 0.702], ["N", 0.8843, 0.3021, 0.531], ["Sc", 0.3262, 0.6978, 0.3044], ["O", 0.7196, 0.2617, 0.8821], ["Ti", 0.1787, 0.3142, 0.732], ["Ti", 0.1288, 0.3523, 0.4037], ["N", 0.0118, 0.7339, 0.2919], ["O", 0.785, 0.0628, 0.4717], ["Sc", 0.2849, 0.6056, 0.7581], ["O", 0.5065, 0.9919, 0.4397], ["Sc", 0.8531, 0.45, 0.8378], ["Sc", 0.9177, 0.3315, 0.7265], ["Ti", 0.7336, 0.5714, 0.5558], ["Sc", 0.5918, 0.7322, 0.6878], ["N", 0.8603, 0.7121, 0.6071], ["Ti", 0.9258, 0.4397, 0.4713], ["Ti", 0.2441, 0.6125, 0.6375], ["N", 0.719, 0.9981, 0.8299], ["O", 0.0883, 0.5806, 0.5943], ["Ti", 0.1199, 0.0705, 0.4809], ["Ti", 0.1767, 0.745, 0.8536], ["O", 0.1925, 0.0345, 0.7212], ["Sc", 0.9599, 0.7442, 0.4586], ["O", 0.675, 0.0498, 0.3542], ["Ti", 0.2145, 0.0979, 0.6462], ["O", 0.1538, 0.8023, 0.7867], ["Ti", 0.9179, 0.1516, 0.5222], ["O", 0.0017, 0.2314, 0.3587], ["O", 0.2402, 0.0505, 0.3373], ["O", 0.9932, 0.9649, 0.4275], ["O", 0.4253, 0.2381, 0.7906], ["Ti", 0.8233, 0.037, 0.6535], ["Sc", 0.3198, 0.6356, 0.5191], ["O", 0.5545, 0.2564, 0.5079], ["N", 0.9268, 0.7336, 0.7249], ["Sc", 0.0342, 0.8973, 0.3493], ["Ti", 0.3953, 0.4407, 0.6207], ["Sc", 0.2872, 0.0217, 0.8017], ["Ti", 0.047, 0.6573, 0.7286], ["N", 0.7347, 0.2661, 0.7728], ["N", 0.6108, 0.9239, 0.6549], ["O", 0.5695, 0.509, 0.5102], ["O", 0.857, 0.7505, 0.8906], ["O", 0.7088, 0.4103, 0.6012], ["O", 0.5854, 0.3907, 0.7128], ["N", 0.5102, 0.7143, 0.3313], ["Ti", 0.6822, 0.2315, 0.3645], ["Sc", 0.7887, 0.7188, 0.8033], ["O", 0.0595, 0.2108, 0.4612], ["Sc", 0.6554, 0.1539, 0.4868], ["O", 0.2594, 0.9239, 0.8753], ["O", 0.1195, 0.4805, 0.4572], ["O", 0.0722, 0.8882, 0.5228], ["O", 0.2998, 0.139, 0.4594], ["O", 0.3127, 0.6916, 0.8373], ["O", 0.5332, 0.7532, 0.5339], ["N", 0.7987, 0.9827, 0.5785], ["O", 0.5147, 0.223, 0.3874], ["Sc", 0.6205, 0.6975, 0.4741], ["O", 0.0228, 0.176, 0.8739], ["H", 0.9561, 0.7333, 0.2584], ["H", 0.2934, 0.8278, 0.214], ["H", 0.2851, 0.1445, 0.3227], ["H", 0.1029, 0.7439, 0.2763], ["H", 0.0048, 0.1918, 0.911], ["H", 0.7203, 0.2363, 0.9197], ["H", 0.771, 0.6903, 0.9103], ["H", 0.9166, 0.7048, 0.894]]}, "definitions": "The barrier for holes is the channel's valence edge less the insulator's, and that for electrons is the insulator's conduction edge less the channel's. By our own rule, the glass's valence edge passes over one filled level for every 20 anions, which in oxides usually puts it 0.2 to 0.7 eV under the highest, and with nitrogen can put it further. Its conduction edge passes over up to as many empty levels that are spread over fewer than ten atoms.", "run_times": ["r²SCAN and HSE06 on the channel in our DFT code, 2 runs (3 to 12 atoms): 22 to 28 s each on 16 vCPUs (AMD EPYC, Intel Xeon).", "melt, quench and vibrations of the glass with PET-MAD, 6 runs (109 atoms): 969 to 2,517 s each on 4 vCPUs (AMD EPYC, Intel Xeon).", "r²SCAN relaxation of the glass in our DFT code, 6 runs (109 atoms): 212 to 484 s each on 16 vCPUs (AMD EPYC).", "levels of the glass in our DFT code, once with HSE06 and twice with dielectric-dependent PBE0, 6 runs (109 atoms): 294 to 658 s each on 16 vCPUs (AMD EPYC, Intel Xeon).", "melt and quench of the film with PET-MAD, 16 runs (131 atoms): 797 to 1,098 s each on 4 vCPUs (Intel Xeon).", "relaxation of the sheet on the film with PET-MAD and D3, 16 runs (167 atoms): 340 to 648 s each on 4 vCPUs (AMD EPYC, Intel Xeon).", "r²SCAN+rVV10 relaxation of the stack in our DFT code, 16 runs (167 atoms): 54 to 185 s each on 16 vCPUs (AMD EPYC, Intel Xeon)."]}